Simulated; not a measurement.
{"formula": "LiBaLuS3", "space_group": "Cmcm", "property": "Bader charges", "method": {"name": "r²SCAN, with Bader's analysis of the density", "program": "our DFT code", "known_error": "In our tests on over 100 crystals, our DFT code's and VASP's mean charges of an element differed by 0.01 e in the median, and by about 0.3 e at most, in perchlorates, where our DFT code's match a calculation with all the electrons."}, "notes": ["A Bader charge is not an oxidation state: in a salt it's usually smaller, and in an alloy it also counts how the atoms share the space.", "Our own script averages the atoms' charges, and gives any maximum of the density on a bond between two like atoms of a non-metal or metalloid to those atoms.", "The remaining notes are on the crystal's structure and ground state.", "The gap in r²SCAN is typically 20 to 30% too narrow, by our tests."], "structure": {"cell": {"a": 4.035, "b": 13.478, "c": 10.101}, "sites": [["Li", "4c", 0, 0.47, 0.25], ["Ba", "4c", 0, 0.7442, 0.25], ["Lu", "4a", 0, 0, 0], ["S", "4c", 0, 0.064, 0.25], ["S", "8f", 0, 0.3713, 0.057]], "relaxed_in": "r²SCAN", "starting_structure": "a calculated one from the Open Quantum Materials Database"}, "values": {"mean_charges_e": {"Li": 0.86, "Ba": 1.51, "Lu": 1.99, "S": -1.45}, "mean_basin_volumes_Å3": {"Li": 3.2, "Ba": 26.3, "Lu": 13.9, "S": 31.3}}, "ground_state": {"method": "r²SCAN", "program": "our DFT code", "energy_above_hull_meV_per_atom": 0, "magnetic_order": "none"}, "run_times": {"this_property": ["Our DFT code, r²SCAN single point with Bader charges (12 atoms, 144 k-points): 30 s on 4 vCPUs (Intel Xeon)."]}}